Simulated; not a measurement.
{"formula": "HgCl", "space_group": "I4/mmm", "property": "relaxed structure and ground state", "method": {"name": "PBE+D3", "program": "dft", "in_general": "The crystal is relaxed with density functional theory in a plane-wave PAW code, using PBE+D3, with spin. That is PBE, a GGA functional, with the D3(BJ) correction for dispersion forces. DFT starts from a learned potential's guess (PET-MAD or PET-OMat) where that lies near the starting structure, and from the starting structure too where the guess goes far. A few collinear magnetic orders are tried wherever a moment survives, and the relaxation keeps the starting symmetry unless such an order lowers it. All this is at 0 K, for perfectly ordered crystals, without zero-point energy, spin–orbit coupling or a Hubbard U."}, "values": {"volume_Å3_per_atom": 27.78, "density_g_per_cm3": 7.06, "formation_energy_eV_per_atom": -0.635, "band_gap_eV": 2.38, "least_direct_gap_eV": 3.06, "magnetic_order": "none"}, "structure": {"cell": {"a": 4.492, "c": 11.012}, "sites": [["Hg", "4e", 0, 0, 0.1171], ["Cl", "4e", 0, 0, 0.34]], "relaxed_in": "PBE+D3", "starting_structure": "a measured one from the Crystallography Open Database", "before_relaxation": {"space_group": "I4/mmm", "cell": {"a": 4.479, "c": 10.905}, "sites": [["Hg", "4e", 0, 0, 0.119], ["Cl", "4e", 0, 0, 0.3356]]}}, "measured": ["Measured at an unlisted temperature: a = 4.479 Å and c = 10.905 Å (Calos et al., Zeitschrift für Kristallographie 187, 305, 1989; COD 9008395). The relaxed volume is 1.6% larger. In the measured cell, the relaxed fractional coordinates put every atom within 0.05 Å of its measured place."], "notes_on_the_results": {"notes": ["Relaxed HgCl: space group I4/mmm, 4 atoms in the primitive cell, 27.78 Å³ per atom, 7.06 g/cm³", "Neighbours: Hg has 5 Cl (1 at 2.45 and 4 at 3.21 Å) and 1 Hg at 2.58 Å. Cl has 5 Hg (1 at 2.45 and 4 at 3.21 Å).", "The strongest bonds, judged by their lengths, form separate Hg₂Cl₂ groups, and the shortest contact between those is Hg–Cl at 3.21 Å.", "Formation energy: −0.635 eV per atom, from bcc Hg (space group Im-3m; PBE+D3 puts this form 10 meV per atom lower than α-Hg) and Cl₂ molecules.", "Magnetism: no moments survive from a start with parallel spins.", "Band gap (PBE+D3): 2.38 eV, indirect, from the zone-boundary point k = (0.5, 0, 0.5) to a point near k = (0, 0, 0.71). The least direct gap is 3.06 eV, at a point near k = (0.02, 0.02, 0.79). Here k is in the reciprocal axes of the conventional cell."]}, "run_times": {"this_calculation": ["PBE+D3 single point (4 atoms, 75 k-points, spin-polarised): 5 s on 4 vCPUs (Intel Xeon).", "PBE+D3 relaxation, 2 runs (4 atoms): 7 s (400 k-points, 2 steps) and 16 s (75 k-points, 10 steps) on 4 vCPUs (Intel Xeon).", "PBE+D3 single point with band energies, 3 runs (4 atoms, 75 k-points): from 4 s (bands at 18 k-points) to 5 s (bands at 62 k-points) on 4 vCPUs (Intel Xeon), summing to 13 s.", "s-dftd3, D3 dispersion energies at several volumes (4 atoms): 1 s on 4 vCPUs (AMD EPYC).", "Together these used 2.8 vCPU-minutes."]}}